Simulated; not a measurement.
{"formula": "Pb3SnTe4", "space_group": "Pmn2_1", "property": "vacancy", "of": {"defect": "Te vacancy", "charge": 0}, "method": {"name": "r²SCAN+rVV10 supercell, relaxed in a fixed cell", "program": "dft", "known_error": "In 25 pure metals the vacancy's energy was 0.3 eV from the measured one on average and up to 1.1 eV off, and five vacancies other than O's in compounds with a gap were 0.2 to 1.1 eV too low; no alloy or metallic compound was checked, and of magnetic compounds only two oxides, whose O vacancies were 0.3 and 0.9 eV too high."}, "notes": ["Only the neutral defect was calculated, though in a crystal with a gap a charged one may cost less.", "An element's sites are numbered in the order in which the structure lists them.", "The values leave out spin–orbit coupling.", "The remaining notes are on the crystal's structure and ground state.", "The ground state's two gaps alone don't show whether spin–orbit coupling has inverted the bands.", "Without spin–orbit coupling, the gap in r²SCAN+rVV10 of a compound of Pb, Bi or Po can be far wider than the real one, as it is in PbTe and Bi₂Te₃.", "With spin–orbit coupling a gap in r²SCAN+rVV10 is usually too narrow, unless the bands are inverted, so it needn't be nearer the real one than the gap without."], "caution": "The crystal's structure or ground state is in some doubt; see the notes after the results.", "structure": {"cell": {"a": 8.939, "b": 10.896, "c": 6.515}, "sites": [["Pb", "2a", 0, 0.1804, 0], ["Pb", "4b", 0.2262, 0.6602, 0.0023], ["Sn", "2a", 0, 0.8448, 0.514], ["Te", "2a", 0, 0.1789, 0.4941], ["Te", "2a", 0, 0.8781, 0.9784], ["Te", "4b", 0.2256, 0.6465, 0.493]], "relaxed_in": "r²SCAN+rVV10", "starting_structure": "a calculated one from the Alexandria database"}, "values": {"formation_energy_with_its_atom_put_in_its_element_eV": null, "element_as": null, "change_of_net_moment_muB": null}, "ground_state": {"method": "r²SCAN+rVV10", "program": "dft", "energy_above_hull_meV_per_atom": 155, "magnetic_order": "none"}, "notes_on_the_results": {"notes": ["Its energy isn't settled. Of the 50 atoms over 5.2 Å away, it moves 28 by more than the 0.5 Å that is allowed. The largest such move is Pb's 2.32 Å, so the supercell may be too small for it, or the crystal unstable. The crystal itself has a lower form, into which the defect lets it relax. With the atom put back, the supercell of 64 atoms relaxes to 48 meV per atom under the crystal, or 3.05 eV in all. There Te has moved furthest, by 1.48 Å, and to within 0.1 Å the space group is P1. In a supercell of 64 atoms that repeats every 14.1 Å, the calculation gave 2.12 eV for the vacancy on Te3, against trigonal Te (space group P3_121). The vacancy is set against the supercell relaxed without it, which lies 3.05 eV under the undistorted crystal. A lone vacancy's energy in this crystal may be very different, so nothing here counts as a value. A learned potential (PET-OMat) gave DFT its first guess.", "The remaining notes are on the crystal's structure and ground state.", "Another structure of this formula, one from the Materials Project in space group P4/mmm, lies 151 meV per atom below the crystal."]}, "run_times": {"this_property": ["The learned potential PET-OMat, relaxations of a supercell with a vacancy (63 atoms, 3 defect positions): 76 s on 16 vCPUs (AMD EPYC).", "r²SCAN+rVV10 relaxation in a fixed cell, 10 runs (9 k-points): from 89 s (63 atoms, 6 steps) to 4.9 min (63 atoms, 15 steps) on 16 vCPUs, summing to 30 min.", "r²SCAN+rVV10 single point, 25 runs: from 23 s (16 atoms, 108 k-points) to 2.6 min (64 atoms, 3×3×3 k-mesh) on 16 vCPUs, summing to 38 min.", "r²SCAN+rVV10 single point (16 atoms, 36 k-points): 29 s on 4 vCPUs (AMD EPYC).", "Together these used 18 vCPU-hours.", "Its runs, timed or not, include those on the perfect crystal, but not any shared ones behind its element's energy."]}}